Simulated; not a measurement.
{"formula": "Zr3N4", "space_group": "I-43d", "property": "the gap and the moments in a hybrid functional", "method": {"name": "a hybrid functional, starting from the crystal as relaxed in r²SCAN", "program": "dft", "settings": {"hybrid": "B3LYP"}, "run_in": "B3LYP", "as_run": ["The DFT code calculated the crystal as relaxed in r²SCAN, with no atom moved, in B3LYP, which has 20% exact exchange at every range, with parameters fitted to molecules."], "in_general": "Bands and any moments are made self-consistent in the hybrid from the ground state's magnetic order, with atoms held and without spin–orbit coupling. The less a crystal screens, the more exact exchange it needs. In our tests against 125 nonmagnetic solids' measured gaps, HSE06 was mostly nearer where PBE0 gave under 5 eV, which averaged 0.5 too wide. PBE0 was nearer above. Beyond 6.5 eV both fell short. The DFT code gives the levels and the moments, and our own scripts find the band edges among them."}, "notes": ["The DFT code calculated the crystal as relaxed in r²SCAN, with no atom moved, in B3LYP, which has 20% exact exchange at every range, with parameters fitted to molecules."], "structure": {"cell": {"a": 6.776}, "sites": [["Zr", "12a", 0.375, 0, 0.25], ["N", "16c", 0.0647, 0.0647, 0.0647]], "relaxed_in": "r²SCAN", "starting_structure": "a measured one from the Crystallography Open Database"}, "values": {"band_gap_by_B3LYP_in_eV": 2.04}, "notes_on_the_results": {"notes": ["Band gap (B3LYP): 2.04 eV, direct, at Γ. r²SCAN's own gap is 1.01 eV, and direct."]}, "run_times": {"this_calculation": ["B3LYP single point with band energies (14 atoms, 5×5×5 k-mesh, bands at 1 k-point): 57 s on 16 vCPUs (Intel Xeon)."]}}